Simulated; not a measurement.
{"case": "N in place of Ge or Si at the interface of SiO₂ on Si₀.₅Ge₀.₅(001)", "method": "The results below are calculated by density functional theory, and not measured. Each follows the name of its functional. The learned potential PET-MAD relaxed 353 starting structures. From its lowest, undistorted sites, forms found in other regions and displacements of the best, r²SCAN in our DFT code (PAW, 500 eV, Gaussian smearing of 0.1 eV) relaxed 40 to 0.02 eV/Å on a shifted 3×3 k-mesh, and gave the listed sites' values on 5×5. The slab has a dipole correction. Its two ends are held, at the distance that PET-MAD's relaxation or else the clean cell gave, unless r²SCAN's stress across it was over 0.3 GPa and so reset that. HSE06, also in our DFT code, ran on the whole cell at r²SCAN's structures. Its value is its difference from r²SCAN on 2×2, added to r²SCAN's. Taking that on 2×2 with another shift instead moves the energies and shifts that are given by up to 0.11 eV. For the lower density, only each region's lowest site, and any undistorted rival of a distorted one, were relaxed again by r²SCAN in a wider cell, with spin where they had it and values on 3×3. The meshes leave a change of under about 0.03 eV between the densities unresolved. A site has spin only where a moment is given, but HSE06 also allows it on the others that have no wide gap. Nothing has spin–orbit coupling.", "check_against_measurements": "This method failed its check against measurements: at Si/SiO₂, r²SCAN missed six segregation energies from silicon's interior by 0.46 eV (root mean square), binding all five donors and acceptors 0.4 to 0.5 eV too weakly, and HSE06 did no better. Four energies that involve the oxide's interior put the dopant 2.5 to 4.6 eV too high there, and five potential steps missed measured changes in the band offset, mostly at unknown densities of dopant, by 1.06 eV, against 0.64 eV for guessing no change. No measurement tested the offsets themselves, which site is lowest, or any interface but SiO₂ on Si and on SiC.", "numerical_checks": "In 13 cases at insulators, r²SCAN single points in VASP came within 0.06 eV of our DFT code's for one segregation energy each and any shift, and a finer k-mesh moved those by up to 0.03 eV. A longer search found one lower site for that energy, of N by 0.18 eV, and a form of Se in Si that only a dense sheet can take.", "limits": "This is one ordered interface at 0 K, with one dopant atom in each cell. It has no steps, dislocations, vacancies, clusters or second phases, which can dominate a real sample, and nothing tests whether so much of the dopant would dissolve.", "interface": "Calculated figures here are r²SCAN's, unless another method is named. The slab has 30 Å of Si₀.₅Ge₀.₅(001), at r²SCAN's lattice constant (a = 5.549 Å), under 16 Å of SiO₂. The Si₀.₅Ge₀.₅ is an ordered stand-in for the random alloy, in which every atom has two Ge and two Si neighbours. Its top plane was made of pure Si, so that no Ge bonds to O. The oxide is one small network of SiO₄ tetrahedra, of about 2.2 g/cm³ on average, which stands in for the glass but repeats with the cell. The middle of its widest cage is about 3.0 Å from the nearest atom. No bond dangles, and hydrogen closes both outer faces. The cell has four Si atoms that bond both to O and to the semiconductor, with which they are counted. They lie in one plane, and each has two O neighbours. Two O atoms each bridge two of them. It is from 144 networks that were annealed by switching bonds under a model of springs. Of the denser ones, the learned potential PET-MAD picked and annealed four of low energy, and r²SCAN's energies chose among those. A real interface has many local structures, and this is only one. It was relaxed in r²SCAN with its top free, and its outer atoms at both ends are held from then on. Two dozen coolings of 3 ps with PET-MAD, which began at 700 to 1900 K, all returned to it.", "definitions": "The segregation energy is that of the cell with N on the lowest site found at the interface, less that with it on the lowest found in one side's interior, both in place of Ge or Si. It is negative where the dopant prefers the interface, which reaches from about 3.9 Å under the boundary to 3.4 Å over it. The boundary is the height at which Si₀.₅Ge₀.₅, below, meets SiO₂. The energies in sites count from that lowest site at the interface. Every cell is neutral and has one dopant, so in an interior too the dopants form a sheet. Its carriers can pass to the other side, 1 to 2 nm away, so that reference isn't a bulk crystal's at a set Fermi level. The shift, or potential step, is the rise that the dopant gives to the bands of SiO₂ against those of Si₀.₅Ge₀.₅, from the electrostatic potential at each side's deep atoms. N was also tried in place of O or as an interstitial, with DFT only where the potential put that near the lowest. Sites that replace different atoms are compared at the chemical potentials that the crystals Si, Ge and SiO₂ set, which is the oxygen-poor limit, with silica or germania in the quartz form.", "warnings": ["Some of these results are doubtful; see the notes after them."], "dopant_density_in_1e14_per_cm2": 1.62, "segregation_energy_eV": {"from the interior of Si₀.₅Ge₀.₅": {"r2SCAN": -1.53, "HSE06": -1.5}, "from the interior of SiO₂": {"r2SCAN": null, "HSE06": null}}, "potential_step_eV": {"r2SCAN": -0.07, "HSE06": -0.07}, "lowest_site_at_the_interface": {"relaxed_in": "r2SCAN", "place": "the second atomic layer of Si₀.₅Ge₀.₅", "sort": "in place of Ge", "height_over_the_boundary_A": -1.5, "neighbours": "3 Si at 1.82 to 1.83 Å", "replaces_atom": 6, "moved_off_that_site_A": 0.7, "moment_muB": {"r2SCAN": 1.0}}, "partition_energy_eV": {"inside SiO₂ less inside Si₀.₅Ge₀.₅": {"r2SCAN": null, "HSE06": null}}, "at_a_lower_density_in_r2SCAN": {"dopant_density_in_1e14_per_cm2": 0.81, "segregation_energy_eV": {"from the interior of Si₀.₅Ge₀.₅": -1.95, "from the interior of SiO₂": null}, "potential_step_eV": -0.05, "neighbours_at_the_interface": "3 Si at 1.79 to 1.83 Å"}, "over_all_sorts_of_site_in_r2SCAN": {"lowest_sort": {"at the interface": "in place of O", "inside Si₀.₅Ge₀.₅": "as an interstitial"}, "segregation_energy_eV": {"from the interior of Si₀.₅Ge₀.₅": -1.8}, "potential_step_eV": 0.53}, "sites": [{"relaxed_in": "r2SCAN", "place": "the interior of Si₀.₅Ge₀.₅", "sort": "as an interstitial", "height_over_the_boundary_A": -13.6, "neighbours": "2 Si at 1.63 Å", "counts_as_the_interface": false, "energy_eV": {"r2SCAN": 0.79}}, {"relaxed_in": "r2SCAN", "place": "the interior of Si₀.₅Ge₀.₅", "sort": "in place of Ge", "height_over_the_boundary_A": -13.1, "neighbours": "2 Si at 1.82 to 1.85 Å and 1 Ge at 2.13 Å", "replaces_atom": 38, "counts_as_the_interface": false, "energy_eV": {"r2SCAN": 1.53}}, {"relaxed_in": "r2SCAN", "place": "the interior of Si₀.₅Ge₀.₅", "sort": "in place of Ge", "height_over_the_boundary_A": -12.7, "neighbours": "2 Si at 1.81 to 1.85 Å and 1 Ge at 2.13 Å", "replaces_atom": 38, "moved_off_that_site_A": 0.4, "counts_as_the_interface": false, "energy_eV": {"r2SCAN": 1.53, "HSE06": 1.5}}, {"relaxed_in": "r2SCAN", "place": "the sixth atomic layer of Si₀.₅Ge₀.₅", "sort": "in place of Ge", "height_over_the_boundary_A": -7.2, "neighbours": "2 Si at 1.81 to 1.84 Å and 1 Ge at 2.11 Å", "replaces_atom": 23, "moved_off_that_site_A": 0.4, "counts_as_the_interface": false, "energy_eV": {"r2SCAN": 1.46}}, {"relaxed_in": "r2SCAN", "place": "the third atomic layer of Si₀.₅Ge₀.₅", "sort": "in place of Si", "height_over_the_boundary_A": -3.2, "neighbours": "2 Si at 1.82 to 1.87 Å and 1 Ge at 2.10 Å", "replaces_atom": 10, "counts_as_the_interface": true, "energy_eV": {"r2SCAN": 1.34}, "potential_step_eV": {"r2SCAN": -0.02}}, {"relaxed_in": "r2SCAN", "place": "the second atomic layer of Si₀.₅Ge₀.₅", "sort": "in place of Si", "height_over_the_boundary_A": -1.5, "neighbours": "3 Si at 1.81 to 1.84 Å", "replaces_atom": 5, "moved_off_that_site_A": 0.6, "largest_move_of_another_atom_A": 0.6, "moment_muB": {"r2SCAN": 1.0}, "counts_as_the_interface": true, "energy_eV": {"r2SCAN": 0.26}, "potential_step_eV": {"r2SCAN": 0.0}}, {"relaxed_in": "r2SCAN", "place": "the second atomic layer of Si₀.₅Ge₀.₅", "sort": "in place of Ge", "height_over_the_boundary_A": -1.5, "neighbours": "3 Si at 1.83 to 1.85 Å", "replaces_atom": 7, "moved_off_that_site_A": 0.4, "moment_muB": {"r2SCAN": 1.0}, "counts_as_the_interface": true, "energy_eV": {"r2SCAN": 0.48}, "potential_step_eV": {"r2SCAN": -0.02}}, {"relaxed_in": "r2SCAN", "place": "the second atomic layer of Si₀.₅Ge₀.₅", "sort": "in place of Si", "height_over_the_boundary_A": -1.5, "neighbours": "3 Si at 1.83 to 1.86 Å", "replaces_atom": 8, "moment_muB": {"r2SCAN": 1.0}, "counts_as_the_interface": true, "energy_eV": {"r2SCAN": 0.66}, "potential_step_eV": {"r2SCAN": 0.03}}, {"relaxed_in": "r2SCAN", "place": "the second atomic layer of Si₀.₅Ge₀.₅", "sort": "in place of Ge", "height_over_the_boundary_A": -1.5, "neighbours": "3 Si at 1.82 to 1.83 Å", "replaces_atom": 6, "moved_off_that_site_A": 0.7, "moment_muB": {"r2SCAN": 1.0}, "counts_as_the_interface": true, "energy_eV": {"r2SCAN": 0.0, "HSE06": 0.0}, "potential_step_eV": {"r2SCAN": -0.07, "HSE06": -0.07}}, {"relaxed_in": "r2SCAN", "place": "the interface", "sort": "in place of Si", "height_over_the_boundary_A": -1.3, "neighbours": "1 Si at 1.65 Å and 1 Ge at 1.79 Å", "replaces_atom": 4, "moved_off_that_site_A": 1.3, "largest_move_of_another_atom_A": 1.7, "moment_muB": {"r2SCAN": 0.9}, "counts_as_the_interface": true, "energy_eV": {"r2SCAN": 4.79}, "potential_step_eV": {"r2SCAN": 0.91}}, {"relaxed_in": "r2SCAN", "place": "the interface", "sort": "in place of O", "height_over_the_boundary_A": 0.0, "neighbours": "2 Si at 1.64 Å", "replaces_atom": 153, "counts_as_the_interface": true, "energy_eV": {"r2SCAN": -1.01, "HSE06": -0.96}, "potential_step_eV": {"r2SCAN": 0.53, "HSE06": 0.41}}, {"relaxed_in": "r2SCAN", "place": "the interior of SiO₂", "sort": "in place of O", "height_over_the_boundary_A": 6.4, "neighbours": "2 Si at 1.70 Å", "replaces_atom": 122, "moment_muB": {"r2SCAN": 0.9}, "counts_as_the_interface": false, "energy_eV": {"r2SCAN": 0.35}, "raises_the_upper_ends_levels_against_the_lowers_by_eV": {"r2SCAN": 0.87}}, {"relaxed_in": "r2SCAN", "place": "the interior of SiO₂", "sort": "in place of Si", "height_over_the_boundary_A": 7.6, "neighbours": "3 O at 1.32 to 1.36 Å", "replaces_atom": 106, "moved_off_that_site_A": 0.5, "largest_move_of_another_atom_A": 1.2, "moment_muB": {"r2SCAN": 0.8}, "counts_as_the_interface": false, "energy_eV": {"r2SCAN": 12.5, "HSE06": 12.21}, "raises_the_upper_ends_levels_against_the_lowers_by_eV": {"r2SCAN": 0.62}}, {"relaxed_in": "r2SCAN", "place": "the interior of SiO₂", "sort": "in place of O", "height_over_the_boundary_A": 7.7, "neighbours": "2 Si at 1.70 to 1.71 Å", "replaces_atom": 124, "moment_muB": {"r2SCAN": 0.9}, "counts_as_the_interface": false, "energy_eV": {"r2SCAN": 0.3}, "raises_the_upper_ends_levels_against_the_lowers_by_eV": {"r2SCAN": 1.08}}], "change_in_an_electrons_potential_energy": {"about": "In r²SCAN, with the dopant on that lowest site: the median over the other atoms in slices of 4 Å, against the deep atoms of Si₀.₅Ge₀.₅.", "height_over_the_boundary_A": [-29, -25, -22, -18, -14, -10, -6, -2, 2, 6, 10, 14], "eV": [0.0, 0.0, 0.0, 0.0, 0.0, 0.01, 0.03, 0.08, -0.07, -0.07, -0.07, -0.07]}, "why_null": ["For r²SCAN's segregation energy from SiO₂, HSE06's segregation energy from SiO₂, r²SCAN's partition energy, HSE06's partition energy and the lower density's energy from SiO₂: such values for the interior of SiO₂ missed measurements by 2.5 eV or more, so the calculated energies in the oxide are given only in sites."], "structures": {"about": "Cartesian positions in Å, both relaxed in r²SCAN. The doped one has the lowest site at the interface, and began with the dopant displaced on a site that was already among the lowest. Atoms count from 1.", "cell": [[7.8476, 0.0, 0.0], [0.0, 7.8476, 0.0], [0.0, 0.0, 60.2923]], "boundary_z": 37.01, "held_atoms": [81, 82, 83, 84, 85, 86, 87, 88, 89, 90, 91, 92, 93, 94, 95, 96, 100, 104, 105, 116, 118, 119, 120, 121, 128, 129, 136, 147, 151, 164], "clean": ["Si 3.935 1.485 36.465", "Si 3.934 6.178 36.492", "Si 0.022 1.631 36.516", "Si 7.799 6.354 36.513", "Si 5.907 1.876 35.210", "Ge 5.880 5.977 35.155", "Ge 1.969 1.931 35.192", "Si 1.937 5.871 35.258", "Ge 5.925 3.896 33.881", "Si 5.856 0.029 33.719", "Ge 1.991 7.792 33.775", "Si 1.926 3.933 33.876", "Ge 3.903 3.900 32.489", "Si 3.929 0.024 32.372", "Ge 7.838 7.802 32.385", "Si 0.021 3.930 32.461", "Si 3.930 1.968 31.041", "Ge 3.905 5.878 31.046", "Ge 7.832 1.985 31.045", "Si 0.022 5.831 31.035", "Si 5.863 1.946 29.663", "Ge 5.907 5.883 29.653", "Ge 1.979 1.999 29.646", "Si 1.946 5.841 29.654", "Ge 5.908 3.891 28.256", "Si 5.863 0.013 28.283", "Ge 1.985 7.820 28.283", "Si 1.940 3.941 28.245", "Ge 3.904 3.894 26.869", "Si 3.944 0.013 26.889", "Ge 7.826 7.821 26.893", "Si 0.017 3.939 26.867", "Si 3.944 1.930 25.491", "Ge 3.903 5.905 25.492", "Ge 7.826 1.972 25.492", "Si 0.017 5.866 25.491", "Si 5.866 1.933 24.104", "Ge 5.906 5.907 24.102", "Ge 1.983 1.974 24.104", "Si 1.941 5.864 24.106", "Ge 5.907 3.897 22.720", "Si 5.865 0.016 22.711", "Ge 1.983 7.820 22.713", "Si 1.941 3.939 22.720", "Ge 3.901 3.898 21.332", "Si 3.943 0.016 21.325", "Ge 7.826 7.822 21.326", "Si 0.019 3.939 21.331", "Si 3.942 1.939 19.941", "Ge 3.902 5.902 19.941", "Ge 7.826 1.980 19.941", "Si 0.019 5.861 19.941", "Si 5.865 1.939 18.554", "Ge 5.906 5.903 18.552", "Ge 1.982 1.981 18.552", "Si 1.941 5.862 18.554", "Ge 5.907 3.898 17.164", "Si 5.864 0.017 17.167", "Ge 1.983 7.822 17.166", "Si 1.940 3.941 17.165", "Ge 3.901 3.900 15.779", "Si 3.943 0.017 15.777", "Ge 7.824 7.824 15.780", "Si 0.019 3.941 15.776", "Si 3.941 1.941 14.391", "Ge 3.903 5.904 14.390", "Ge 7.827 1.979 14.390", "Si 0.017 5.865 14.391", "Si 5.864 1.942 13.008", "Ge 5.907 5.904 12.999", "Ge 1.983 1.980 12.999", "Si 1.940 5.866 13.008", "Ge 5.915 3.896 11.613", "Si 5.855 0.023 11.621", "Ge 1.991 7.820 11.613", "Si 1.932 3.947 11.621", "Ge 3.897 3.902 10.248", "Si 3.947 0.019 10.216", "Ge 7.821 7.825 10.248", "Si 0.023 3.943 10.216", "Si 3.924 1.962 8.850", "Ge 3.924 5.886 8.850", "Ge 0.000 1.962 8.850", "Si 0.000 5.886 8.850", "Si 5.886 1.962 7.463", "Ge 5.886 5.886 7.463", "Ge 1.962 1.962 7.463", "Si 1.962 5.886 7.463", "H 5.886 0.808 6.528", "H 5.886 3.116 6.528", "H 5.886 4.697 6.500", "H 5.886 7.075 6.500", "H 1.962 3.151 6.500", "H 1.962 0.773 6.500", "H 1.962 7.040 6.528", "H 1.962 4.732 6.528", "Si 3.317 4.917 39.231", "Si 2.543 6.625 47.849", "Si 4.702 6.402 43.521", "Si 1.276 5.886 52.466", "Si 2.407 2.810 44.075", "Si 6.101 1.882 45.882", "Si 5.127 5.834 49.516", "Si 1.563 0.877 51.573", "Si 4.183 4.765 52.261", "Si 7.362 7.456 44.523", "Si 4.293 2.177 39.441", "Si 2.154 5.763 45.045", "Si 3.389 7.517 41.107", "Si 3.296 1.524 46.653", "Si 0.172 6.763 49.862", "Si 5.273 3.320 43.318", "Si 0.854 0.900 42.207", "Si 5.178 2.858 48.457", "Si 0.302 4.100 38.575", "Si 4.535 1.782 51.199", "Si 6.879 2.539 40.665", "H 0.487 5.499 53.637", "H 5.272 0.819 52.019", "H 4.815 5.151 53.525", "H 0.978 2.011 52.295", "O 3.849 2.551 43.381", "O 1.325 2.146 43.108", "O 6.036 3.032 44.728", "O 1.849 4.416 38.824", "O 2.557 5.582 46.606", "O 3.882 6.501 48.743", "O 3.007 1.284 50.965", "O 4.755 5.722 51.084", "O 6.176 2.803 42.092", "O 2.504 0.290 47.296", "O 5.855 1.844 39.630", "O 2.329 2.160 45.544", "O 5.380 4.380 48.894", "O 4.597 7.319 42.179", "O 0.367 5.742 51.118", "O 0.260 1.508 40.841", "O 7.404 3.920 40.001", "O 7.552 0.121 43.010", "O 7.289 0.845 45.562", "O 0.726 6.501 44.964", "O 0.561 0.410 50.374", "O 3.892 2.276 37.886", "O 5.930 6.730 44.507", "O 3.322 6.622 44.335", "O 2.057 4.368 44.255", "O 1.745 7.447 52.578", "O 3.289 6.204 40.185", "O 1.200 6.335 48.694", "O 6.322 2.523 47.353", "O 2.573 4.925 52.368", "O 7.542 5.377 37.798", "O 0.031 0.067 37.059", "O 2.003 7.670 41.910", "O 5.282 1.914 49.764", "O 6.485 6.703 49.354", "O 0.110 2.722 37.735", "O 4.013 3.675 40.016", "O 3.507 1.010 40.217", "O 4.687 1.076 45.939", "O 4.097 5.304 37.863", "O 3.887 7.760 36.923", "O 4.933 4.870 43.086", "O 4.521 3.218 51.947", "O 3.714 2.624 47.778"], "doped": ["Si 3.909 1.591 36.605", "Si 4.269 6.360 36.497", "Si 0.046 1.690 36.684", "Si 7.517 6.462 36.553", "Si 5.917 1.963 35.439", "N 5.903 6.557 35.710", "Ge 1.958 1.942 35.312", "Si 1.972 5.941 35.392", "Ge 5.915 3.876 34.050", "Si 5.891 -0.124 34.304", "Ge 2.004 7.799 33.920", "Si 1.925 3.966 34.060", "Ge 3.902 3.851 32.699", "Si 4.049 -0.096 32.729", "Ge 7.757 7.689 32.727", "Si 0.014 3.898 32.678", "Si 4.001 1.851 31.353", "Ge 3.934 5.833 31.293", "Ge 7.790 1.883 31.356", "Si 0.008 5.788 31.274", "Si 5.875 1.887 29.916", "Ge 5.912 5.836 29.884", "Ge 1.995 1.870 29.990", "Si 1.956 5.800 29.926", "Ge 5.917 3.831 28.513", "Si 5.871 -0.037 28.526", "Ge 1.993 7.755 28.537", "Si 1.953 3.846 28.579", "Ge 3.896 3.826 27.155", "Si 3.948 -0.038 27.142", "Ge 7.836 7.768 27.146", "Si 0.045 3.870 27.156", "Si 3.945 1.880 25.751", "Ge 3.902 5.839 25.767", "Ge 7.839 1.922 25.754", "Si 0.035 5.800 25.768", "Si 5.873 1.888 24.370", "Ge 5.915 5.845 24.382", "Ge 1.990 1.928 24.359", "Si 1.948 5.811 24.368", "Ge 5.913 3.849 22.980", "Si 5.872 -0.038 22.988", "Ge 1.989 7.771 22.976", "Si 1.947 3.893 22.976", "Ge 3.909 3.858 21.590", "Si 3.952 -0.028 21.592", "Ge 7.829 7.778 21.592", "Si 0.024 3.899 21.588", "Si 3.949 1.898 20.202", "Ge 3.908 5.864 20.199", "Ge 7.829 1.939 20.202", "Si 0.023 5.823 20.199", "Si 5.869 1.906 18.811", "Ge 5.911 5.871 18.808", "Ge 1.988 1.946 18.812", "Si 1.946 5.830 18.811", "Ge 5.911 3.868 17.420", "Si 5.868 -0.012 17.420", "Ge 1.987 7.792 17.421", "Si 1.944 3.911 17.423", "Ge 3.904 3.877 16.033", "Si 3.947 -0.006 16.030", "Ge 7.828 7.802 16.033", "Si 0.024 3.918 16.030", "Si 3.943 1.921 14.642", "Ge 3.906 5.883 14.641", "Ge 7.830 1.959 14.641", "Si 0.020 5.845 14.643", "Si 5.866 1.928 13.257", "Ge 5.909 5.890 13.249", "Ge 1.986 1.966 13.248", "Si 1.942 5.852 13.257", "Ge 5.917 3.885 11.860", "Si 5.857 0.012 11.868", "Ge 1.993 7.808 11.860", "Si 1.933 3.936 11.868", "Ge 3.898 3.900 10.493", "Si 3.948 0.017 10.461", "Ge 7.822 7.823 10.493", "Si 0.024 3.941 10.461", "Si 3.924 1.962 9.093", "Ge 3.924 5.886 9.093", "Ge 0.000 1.962 9.093", "Si 0.000 5.886 9.093", "Si 5.886 1.962 7.706", "Ge 5.886 5.886 7.706", "Ge 1.962 1.962 7.706", "Si 1.962 5.886 7.706", "H 5.886 0.808 6.771", "H 5.886 3.116 6.771", "H 5.886 4.697 6.743", "H 5.886 7.075 6.743", "H 1.962 3.151 6.743", "H 1.962 0.773 6.743", "H 1.962 7.040 6.771", "H 1.962 4.732 6.771", "Si 3.384 5.177 39.116", "Si 2.547 6.642 47.842", "Si 4.687 6.472 43.544", "Si 1.276 5.886 52.466", "Si 2.433 2.843 44.047", "Si 6.119 1.922 45.875", "Si 5.123 5.841 49.516", "Si 1.563 0.877 51.573", "Si 4.183 4.765 52.261", "Si 7.373 7.499 44.519", "Si 4.269 2.433 39.524", "Si 2.147 5.790 45.044", "Si 3.435 7.683 41.103", "Si 3.306 1.541 46.626", "Si 0.172 6.767 49.863", "Si 5.298 3.397 43.327", "Si 0.851 0.944 42.168", "Si 5.173 2.865 48.454", "Si 0.374 4.264 38.564", "Si 4.535 1.782 51.199", "Si 6.947 2.722 40.660", "H 0.487 5.499 53.637", "H 5.272 0.819 52.019", "H 4.815 5.151 53.525", "H 0.978 2.011 52.295", "O 3.889 2.599 43.372", "O 1.365 2.185 43.057", "O 6.063 3.084 44.730", "O 1.878 4.847 38.620", "O 2.553 5.593 46.603", "O 3.883 6.518 48.742", "O 3.007 1.284 50.965", "O 4.755 5.722 51.084", "O 6.225 2.962 42.084", "O 2.519 0.301 47.267", "O 5.863 2.213 39.573", "O 2.344 2.175 45.510", "O 5.367 4.387 48.894", "O 4.591 7.384 42.204", "O 0.367 5.742 51.118", "O 0.207 1.558 40.825", "O 7.635 4.072 40.070", "O 7.578 0.159 43.006", "O 7.315 0.895 45.552", "O 0.711 6.514 44.965", "O 0.556 0.414 50.378", "O 3.738 2.390 38.009", "O 5.926 6.802 44.515", "O 3.300 6.686 44.350", "O 2.075 4.399 44.241", "O 1.745 7.447 52.578", "O 3.427 6.520 39.994", "O 1.204 6.358 48.690", "O 6.326 2.543 47.356", "O 2.573 4.925 52.368", "O 7.340 5.348 37.732", "O -0.031 0.110 37.199", "O 1.993 7.715 41.822", "O 5.275 1.918 49.760", "O 6.486 6.704 49.354", "O 0.297 2.794 37.873", "O 3.906 3.936 40.029", "O 3.607 1.291 40.434", "O 4.705 1.114 45.915", "O 4.342 5.391 37.812", "O 3.911 7.857 37.043", "O 4.914 4.938 43.125", "O 4.521 3.218 51.947", "O 3.714 2.632 47.763"]}, "notes_on_the_results": {"warnings": ["At the interface r²SCAN puts N 1.01 eV lower in place of O, so the main values aren't those of its lowest site.", "Inside Si₀.₅Ge₀.₅, r²SCAN puts N 0.73 eV lower as an interstitial, so the main value from there isn't counted from its lowest site.", "In r²SCAN the segregation energy from Si₀.₅Ge₀.₅ changes by −0.42 eV at the lower density, so the main value isn't a lone dopant's."]}, "run_times": ["r²SCAN relaxation in our DFT code, 65 runs (165 to 330 atoms): 161 to 1,948 s each on 16 vCPUs (AMD EPYC, Intel Xeon).", "search of the dopant's sites with the learned potential PET-MAD (165 atoms): 748 s on 16 vCPUs (Intel Xeon).", "r²SCAN single point in our DFT code, 30 runs (2 to 166 atoms): 6 to 501 s each on 16 vCPUs (AMD EPYC).", "run in our DFT code that needed a larger machine, 4 runs (165 to 166 atoms): 524 to 2,550 s each on 16 vCPUs (AMD EPYC).", "r²SCAN relaxation in our DFT code, 9 runs (165 to 330 atoms): 291 to 1,974 s each on 32 vCPUs (AMD EPYC).", "r²SCAN single point in our DFT code, 15 runs (165 to 330 atoms): 165 to 820 s each on 32 vCPUs (AMD EPYC).", "HSE06 single point in our DFT code, 5 runs (2 to 165 atoms): 6 to 212 s each on 16 vCPUs (AMD EPYC).", "HSE06 single point in our DFT code, 9 runs (165 atoms): 200 to 405 s each on 32 vCPUs (AMD EPYC).", "r²SCAN single point in our DFT code, 3 runs (330 atoms): 536 to 784 s each on 60 vCPUs (Intel Xeon).", "r²SCAN band edges of a bulk crystal in our DFT code, 2 runs (8 atoms): 5 to 12 s each on 16 vCPUs (AMD EPYC).", "HSE06 band edges of a bulk crystal in our DFT code (8 atoms): 25 s on 16 vCPUs (AMD EPYC)."]}